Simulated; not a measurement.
{"formula": "Ga2Te3", "space_group": "Cc", "property": "point defect", "of": {"defect": "O on Te's site", "site": ["Te", "4a", 0.1275, 0.4176, 0.3581]}, "method": {"name": "HSE06 supercell at one k-point, with the atoms held where r²SCAN+rVV10 left them after a search in PBEsol, and corrected for its size", "program": "VASP 6.6.1, with our DFT code for the band gap and the permittivities, and pydefect 0.10.1 for the correction", "known_error": "This sort of defect wasn't checked systematically, but donors' levels deeper than 0.1 eV were 0.3 eV from measured ones on average, and anion vacancies' 0.5 eV."}, "notes": ["Charges from +2 to −2 were calculated, in a supercell of 50 atoms whose images lie 11.7 Å apart. There, at one mean-value k-point, away from Γ, VASP relaxed 19 defect structures with PBEsol, and then, with r²SCAN+rVV10, the best at each charge that the defect held. A relaxation stops, often at its first step in the second functional, once it is predicted to gain under 4 meV more in the first or 8 meV in the second, and that gain is counted. One that runs out of steps may have up to 50 meV left. The size correction (after Kumagai and Oba) uses a static permittivity of 12.0 to 15.3 by axis. Of three sites it is on the one that is lowest at a charge of 0, by 0.20 and 0.34 eV in PBEsol. Its other charges were started only there, and on another site its levels may differ.", "An electron that might trap itself beside it wasn't sought. Only the nearest neighbours are listed, so longer bonds may be left out.", "The remaining notes are on the crystal's structure and ground state.", "Without spin–orbit coupling, a narrow gap in r²SCAN+rVV10 of a compound of Sb, Te, Hg or Tl can be too wide as well as too narrow.", "With spin–orbit coupling a gap in r²SCAN+rVV10 is usually too narrow, so it needn't be nearer the real one than the gap without."], "caution": "Some of these results are doubtful; see the notes after them.", "structure": {"cell": {"a": 7.231, "b": 12.634, "c": 7.21, "beta": 108.83}, "sites": [["Ga", "4a", 0, 0.0866, 0], ["Ga", "4a", 0.0283, 0.2497, 0.5032], ["Te", "4a", 0.1275, 0.4176, 0.3581], ["Te", "4a", 0.1384, 0.2637, 0.8915], ["Te", "4a", 0.1697, 0.0772, 0.3873]], "relaxed_in": "r²SCAN+rVV10", "starting_structure": "a calculated one from the Materials Project"}, "values": {"host_band_gap_eV": 1.35, "stable_charges": [0, -2], "transition_levels": [{"charges": "0/-2", "above_valence_band_eV": 1.29, "below_conduction_band_eV": 0.06}]}, "ground_state": {"method": "r²SCAN+rVV10", "program": "our DFT code", "energy_above_hull_meV_per_atom": 0, "magnetic_order": "none"}, "notes_on_the_results": {"notes": ["VASP then ran HSE06 on three of the defect's structures and on the perfect cell, with the atoms held. Those are the states that were stable in r²SCAN or might become so, and the hybrid hasn't tested any other charge. The valence-band top is the perfect cell's highest level, moved by r²SCAN's step from its k-point to the true top, and the gap of 1.3 eV is HSE06's by our DFT code. These values leave out spin–orbit coupling, which narrows the ground state's gap by 0.16 eV.", "As the Fermi level rises through the gap, the defect's charge goes from 0 to −2. (0/−2) lies 1.29 eV above the valence-band top and 0.06 eV below the conduction-band bottom. It takes more than one electron at once (negative U), and there the charge −1 lies 0.36 eV higher. No positive state was found to be stable in the gap.", "Counting from the valence-band top, the study from r²SCAN+rVV10's energies, in the same gap, has (0/−2) at 1.17 eV.", "At a charge of 0, it has 2 Ga at 1.82 Å, where Te had 2 Ga at 2.56 Å, and lies 0.9 Å off the site. At a charge of −2, it has 2 Ga at 1.78 to 1.84 Å, where Te had 2 Ga at 2.56 Å, and lies 0.8 Å off the site, and one Ga atom has moved 2.0 Å off its site.", "That near the conduction-band bottom, and at so high a charge, (0/−2) may not lie in the gap at all, given the error of the correction for the cell's size."]}, "run_times": {"this_property": ["Our DFT code, r²SCAN single point, 2 runs (10 atoms): 14 s (36 k-points) and 27 s (5×5×5 k-mesh) on 4 vCPUs (AMD EPYC).", "Our DFT code, r²SCAN single point with band energies (10 atoms, 36 k-points, bands at 79 k-points): 18 s on 16 vCPUs (AMD EPYC).", "Our DFT code, r²SCAN single point with band energies, 3 runs (10 atoms): from 18 s (4×4×4 k-mesh, bands at 4 k-points) to 26 s (36 k-points, bands at 46 k-points) on 4 vCPUs (AMD EPYC), summing to 68 s.", "Our DFT code, HSE06 single point with band energies (10 atoms, 60 k-points, bands at 5 k-points): 5.0 min on 16 vCPUs (AMD EPYC).", "Our DFT code, r²SCAN DFPT Γ-point phonons, permittivity and Born charges with their ground state (10 atoms, 80 k-points, 6×6×6 k-mesh for the density and further k-points of its own for the field's response): 3.9 min on 16 vCPUs (AMD EPYC).", "pydefect, finite-size charge corrections, 17 runs: 2 to 3 s each on 4 vCPUs (AMD EPYC), summing to 44 s.", "Its runs, timed or not, include those on the perfect crystal, and the semilocal search for the defect's structures."]}}